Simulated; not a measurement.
{"formula": "La12Mn3Al4Se28", "space_group": "P1", "property": "refractive index and optical absorption", "method": {"name": "r²SCAN+rVV10 by independent particles, moved to HSE06's gap, without excitons, local fields, phonons or spin–orbit coupling", "program": "dft", "known_error": "We have no test on magnets, and in our tests on 54 other crystals with direct gaps over 1.2 eV, it missed the refractive index measured below the gap by 3% on average."}, "notes": ["HSE06 can hold up moments and open a false gap in a compound that is really a metal, as many with one d electron or a mixed valence are.", "The onsets share the error of HSE06's gap. In our tests on 44 magnetic insulators of 3d metals, HSE06 missed the measured gap, mostly an edge of absorption, by 0.7 eV on average, and was usually too wide.", "Coordinates of k are in the reciprocal axes of the conventional cell.", "The remaining notes are on the crystal's structure and ground state.", "r²SCAN+rVV10 can choose the wrong magnetic order, or give one to a crystal that really has none."], "caution": "Some of these results are doubtful; see the notes after them.", "structure": {"cell": {"a": 10.539, "b": 12.301, "c": 12.345, "alpha": 61.86, "beta": 64.58, "gamma": 64.63}, "sites": [["La", "1a", 0, 0, 0], ["La", "1a", -0.012, 0.5069, 0.4923], ["La", "1a", 0.0716, 0.6955, 0.7037], ["La", "1a", 0.0838, 0.205, 0.1893], ["La", "1a", 0.3643, 0.1885, 0.6728], ["La", "1a", 0.3701, 0.6712, 0.175], ["La", "1a", 0.4486, 0.3682, 0.8882], ["La", "1a", 0.4542, 0.8864, 0.3585], ["La", "1a", 0.594, 0.2471, 0.2359], ["La", "1a", 0.6, 0.7368, 0.7404], ["La", "1a", 0.8458, 0.1448, 0.6261], ["La", "1a", 0.856, 0.6292, 0.1391], ["Mn", "1a", 0.2218, 0.216, 0.4064], ["Mn", "1a", 0.2238, 0.6891, 0.9383], ["Mn", "1a", 0.2222, 0.9619, 0.6686], ["Al", "1a", 0.5603, 0.9349, 0.0134], ["Al", "1a", 0.5554, 0.4437, 0.5224], ["Al", "1a", 0.8887, 0.3562, 0.937], ["Al", "1a", 0.8932, 0.8577, 0.4333], ["Se", "1a", -0.0051, 0.8901, 0.8253], ["Se", "1a", 0.0761, 0.7117, 0.161], ["Se", "1a", 0.076, 0.1923, 0.6696], ["Se", "1a", 0.1303, 0.2138, 0.9308], ["Se", "1a", 0.1308, 0.7098, 0.4356], ["Se", "1a", 0.1258, 0.514, 0.9648], ["Se", "1a", 0.1309, 0.0268, 0.4571], ["Se", "1a", 0.3067, 0.3916, 0.3828], ["Se", "1a", 0.323, 0.9089, 0.8569], ["Se", "1a", 0.3188, 0.9367, 0.1571], ["Se", "1a", 0.3196, 0.4467, 0.6703], ["Se", "1a", 0.3553, 0.7397, 0.6611], ["Se", "1a", 0.3793, 0.1971, 0.1771], ["Se", "1a", 0.4471, 0.0449, 0.4929], ["Se", "1a", 0.471, 0.5379, 0.9866], ["Se", "1a", 0.558, 0.1233, 0.8317], ["Se", "1a", 0.5563, 0.6249, 0.3341], ["Se", "1a", 0.6413, 0.2546, 0.4707], ["Se", "1a", 0.658, 0.7419, 0.9699], ["Se", "1a", 0.6979, 0.4191, 0.6432], ["Se", "1a", 0.7122, 0.9083, 0.1272], ["Se", "1a", 0.7439, 0.2354, 0.9655], ["Se", "1a", 0.7383, 0.7463, 0.4591], ["Se", "1a", 0.7985, 0.4045, 0.1273], ["Se", "1a", 0.7996, 0.9056, 0.6241], ["Se", "1a", 0.8885, 0.0461, 0.2518], ["Se", "1a", 0.8923, 0.536, 0.7473], ["Se", "1a", 0.9806, 0.3651, 0.3539]], "relaxed_in": "r²SCAN+rVV10", "starting_structure": "a calculated one from the Materials Project"}, "values": {"refractive_index_at_long_wavelengths": 2.9, "electronic_permittivity": 8.38, "refractive_index_at_589_nm": 2.9, "refractive_index_at_589_nm_by_polarisation": {"at 33° from a": 2.86, "at 57° from a": 2.91, "at 21° from c": 2.95}, "birefringence_at_long_wavelengths": 0.119, "birefringence_at_589_nm": 0.091, "abbe_number": null, "onset_of_direct_absorption_at_1_per_μm_eV": 0.73, "onset_above_band_gap_eV": 0.07, "onset_of_direct_absorption_at_10_per_μm_eV": 2.91, "direct_absorption_at_589_nm_per_μm": 4.2, "efficiency_of_an_ideal_solar_cell_0.5_μm_thick_by_direct_absorption_percent": 19.7}, "ground_state": {"method": "r²SCAN+rVV10", "program": "dft", "energy_above_hull_meV_per_atom": 12, "magnetic_order": "ferrimagnetic", "kind_of_order_is_decided_in_this_method": false}, "notes_on_the_results": {"notes": ["Every transition is moved up by 0.36 eV, which makes the least direct gap 0.69 eV, as in HSE06. The band gap in HSE06 is 0.65 eV, and without phonons nothing is absorbed between the two. The calculated cell is nearly 2 copies of a smaller one, whose bands it folds together, so the least direct gap here may be an indirect gap of that smaller cell.", "The transition across r²SCAN+rVV10's least direct gap, at the zone-boundary point k = (0, 0, 0.5) in this cell's folded zone, is weak: its Kane energy 2|p|²/m is 0.02 eV, as a mean over polarisations. That is summed over the 2 transitions within about 0.03 eV of the lowest. The first transition at that point whose mean Kane energy is 1 eV or more lies 2.31 eV higher.", "The polarisations' onsets lie close together: their spread, from where one reaches 1 per μm to where all do, is 0.05 eV.", "Up to 8 eV, the mean ε₂, smoothed by 0.1 eV, has peaks of 1.9 at 0.9 eV and 10 at 5.9 eV.", "Light of 589 nm lies above the direct gap, so the index there is the real part of a complex one, which we haven't tested and which can change fast with the wavelength. The mean index rises by 0.2426 from 656 to 486 nm, for an Abbe number of 7.9, which doesn't count, since the crystal absorbs at or near those wavelengths.", "Sunlight (AM1.5G) offers 61.1 mA/cm² above the band gap of 0.65 eV, of which a film 500 nm thick on a mirror, with no reflection at its front, absorbs 56.9. With only the radiative loss of a perfect absorber with that gap, a film's efficiency would be 19.7%. That is as uncertain as the absorption near the edge.", "The shift exceeds the gap that it corrects, so the strength of the absorption near the edge is uncertain. Where that absorption is strong, the index is uncertain too, even at long wavelengths. In a magnet one shift for all transitions is crude, and those within an ion's own shell, which colour many such crystals, are missing. r²SCAN+rVV10 misplaces the f levels of La, so the transitions from or to them are unreliable.", "The remaining notes are on the crystal's structure and ground state.", "The magnetic order is undecided, since the lowest states are too close to rank with confidence.", "Calculated moments can open a gap as narrow as this crystal's in one that is really a metal, as r²SCAN's do in TaSe₂, though a real gap may also be wider."]}, "run_times": {"this_property": ["HSE06 single point with band energies, 3 runs (47 atoms, 4 k-points, spin-polarised): from 4.3 min (bands at 3 k-points) to 9.2 min (bands at 7 k-points) on 32 vCPUs (Intel Xeon), summing to 18 min.", "PBEsol+U single point, 2 runs (47 atoms, 4 k-points, spin-polarised): 26 to 33 s each on 16 vCPUs (Intel Xeon).", "PBEsol+U search for the lowest filling of the orbitals (47 atoms, 4 k-points, spin-polarised, light settings): 1.8 min on 16 vCPUs (Intel Xeon).", "r²SCAN+rVV10 single point with independent-particle optics (47 atoms, 48 k-points, 698 bands, k·p interpolation between the k-points, spin-polarised): 14 min on 32 vCPUs (Intel Xeon).", "r²SCAN+rVV10 single point with independent-particle optics (47 atoms, 48 k-points, 1 k-point for the optics, 218 empty bands, spin-polarised): 70 min on 16 vCPUs (Intel Xeon).", "Together these used 37 vCPU-hours."]}}